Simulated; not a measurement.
{"series": "Ions by the loss of O from Nb(O)Hₙ, in the gas", "what_changes": "the number of H ligands, n", "about": "These values are gathered from the members' own records, and the series may have further members that aren't given here. A pair of members is compared in the methods that have both. The methods disagree on it if two put it in opposite orders, each by more than any stated margin, and it's otherwise too close to tell if one is within that margin. Signs are counted likewise. A percentage is null where the mean size is within the margin. Agreement between methods doesn't show that they're right.", "quantities": [{"quantity": "the threshold at 0 K of dissociative attachment, with the electron on what is lost, in eV", "methods_and_checks": ["A threshold is the least energy that an electron has to bring for the parts at rest, with no barrier or resonance calculated, and a negative one means that the step gives out energy. Single points in PySCF, in a triple-zeta basis with diffuse functions (quadruple zeta for CCSD(T)), on ωB97X-D3(BJ) structures, with a shared spin–orbit shift and, unless the value is vertical, zero-point energy. A member may never have been made. Each ion has the lowest form that any start reached. Other isomers weren't searched for, and may lie lower. Thresholds of attachment aren't checked against measurements."], "members": [{"member": "e⁻ + NbO → Nb + O⁻", "note": "ωB97M-V is 0.45 eV from CCSD(T) for this value, so the main value is unsure.", "ωB97M-V": 5.91, "PBE0-D3(BJ)": 5.96, "r²SCAN-D4": 6.04, "B2GP-PLYP-D3(BJ)": 6.42, "CCSD(T)": 6.36}, {"member": "e⁻ + Nb(O)H → NbH + O⁻", "ωB97M-V": 6.02, "PBE0-D3(BJ)": 5.99, "r²SCAN-D4": 6.11, "B2GP-PLYP-D3(BJ)": 6.42, "CCSD(T)": 6.37}, {"member": "e⁻ + Nb(O)H2 → NbH2 + O⁻", "note": "ωB97M-V is 0.38 eV from CCSD(T) for this value, so the main value is unsure.", "ωB97M-V": 6.18, "PBE0-D3(BJ)": 6.18, "r²SCAN-D4": 6.34, "B2GP-PLYP-D3(BJ)": 6.61, "CCSD(T)": 6.56}, {"member": "e⁻ + Nb(O)H3 → NbH3 + O⁻", "note": "ωB97M-V is 0.49 eV from CCSD(T) for this value, so the main value is unsure. NbH3 keeps 1 imaginary mode, of up to 93i cm⁻¹, which pushing the atoms that way didn't remove.", "ωB97M-V": 6.3, "PBE0-D3(BJ)": 6.34, "r²SCAN-D4": 6.55, "B2GP-PLYP-D3(BJ)": 6.82, "CCSD(T)": 6.79}], "agreement": {"margin": 0.05, "all methods": {"on_each_member's_sign": {"agree": 4, "disagree": 0}, "on_each_pair's_order": {"agree": 5, "disagree": 0, "too_close_to_tell": 1}}, "PBE0-D3(BJ) against ωB97M-V": {"on_each_member's_sign": {"agree": 4, "disagree": 0}, "on_each_pair's_order": {"agree": 5, "disagree": 0, "too_close_to_tell": 1}, "mean_difference": 0.015, "mean_absolute_difference_as_percent_of_the_mean_size": 0.5, "mean_absolute_difference_in_changes_between_members_as_percent_of_their_mean_size": 21.1}, "r²SCAN-D4 against ωB97M-V": {"on_each_member's_sign": {"agree": 4, "disagree": 0}, "on_each_pair's_order": {"agree": 6, "disagree": 0}, "mean_difference": 0.158, "mean_absolute_difference_as_percent_of_the_mean_size": 2.6, "mean_absolute_difference_in_changes_between_members_as_percent_of_their_mean_size": 38.3}, "B2GP-PLYP-D3(BJ) against ωB97M-V": {"on_each_member's_sign": {"agree": 4, "disagree": 0}, "on_each_pair's_order": {"agree": 5, "disagree": 0, "too_close_to_tell": 1}, "mean_difference": 0.465, "mean_absolute_difference_as_percent_of_the_mean_size": 7.6, "mean_absolute_difference_in_changes_between_members_as_percent_of_their_mean_size": 33.1}, "CCSD(T) against ωB97M-V": {"on_each_member's_sign": {"agree": 4, "disagree": 0}, "on_each_pair's_order": {"agree": 5, "disagree": 0, "too_close_to_tell": 1}, "mean_difference": 0.418, "mean_absolute_difference_as_percent_of_the_mean_size": 6.8, "mean_absolute_difference_in_changes_between_members_as_percent_of_their_mean_size": 36.8}}}, {"quantity": "the threshold at 0 K of dissociative ionisation, in eV", "methods_and_checks": ["A threshold is the least energy that an electron has to bring for the parts at rest, with no barrier or resonance calculated, and a negative one means that the step gives out energy. Single points in PySCF, in a triple-zeta basis with diffuse functions (quadruple zeta for CCSD(T)), on ωB97X-D3(BJ) structures, with a shared spin–orbit shift and, unless the value is vertical, zero-point energy. A member may never have been made. Each ion has the lowest form that any start reached. Other isomers weren't searched for, and may lie lower. The check that follows covers only the members that are marked as within it. On 16 measured thresholds of dissociative ionisation (of halomethanes, three hydrides and three carbonyls), ωB97M-V is off by a mean of 0.25 eV (2.1%), which passes the limit of 3% that was set beforehand, as do its trends."], "members": [{"member": "e⁻ + NbO → Nb⁺ + O + 2 e⁻", "note": "ωB97M-V is 0.55 eV from CCSD(T) for this value, so the main value is unsure. CCSD(T) is unsure, since its triples move it by 0.77 eV for this value. Its own record has more doubts.", "ωB97M-V": 13.96, "PBE0-D3(BJ)": 14.2, "r²SCAN-D4": 14.6, "B2GP-PLYP-D3(BJ)": 14.46, "CCSD(T)": 14.51}, {"member": "e⁻ + Nb(O)H → NbH⁺ + O + 2 e⁻", "note": "ωB97M-V is 0.39 eV from CCSD(T) for this value, so the main value is unsure. CCSD(T) is unsure, since its triples move it by 0.75 eV for this value.", "ωB97M-V": 14.41, "PBE0-D3(BJ)": 14.5, "r²SCAN-D4": 14.86, "B2GP-PLYP-D3(BJ)": 14.78, "CCSD(T)": 14.81}, {"member": "e⁻ + Nb(O)H2 → NbH2⁺ (rearranged) + O + 2 e⁻", "note": "NbH2⁺ has 1 new H–H contact at a bonding distance (0.78 Å). So this value isn't comparable with an intact ion's. ωB97M-V is 0.39 eV from CCSD(T) for this value, so the main value is unsure. CCSD(T) is unsure, since its triples move it by 0.83 eV for this value.", "ωB97M-V": 14.67, "PBE0-D3(BJ)": 14.61, "r²SCAN-D4": 15.01, "B2GP-PLYP-D3(BJ)": 15.02, "CCSD(T)": 15.07}, {"member": "e⁻ + Nb(O)H3 → NbH3⁺ + O + 2 e⁻", "note": "ωB97M-V is 0.40 eV from CCSD(T) for this value, so the main value is unsure. CCSD(T) is unsure, since its triples move it by 0.69 eV for this value.", "ωB97M-V": 15.78, "PBE0-D3(BJ)": 15.77, "r²SCAN-D4": 16.16, "B2GP-PLYP-D3(BJ)": 16.2, "CCSD(T)": 16.17}], "agreement": {"margin": 0.05, "all methods": {"on_each_member's_sign": {"agree": 4, "disagree": 0}, "on_each_pair's_order": {"agree": 6, "disagree": 0}}, "PBE0-D3(BJ) against ωB97M-V": {"on_each_member's_sign": {"agree": 4, "disagree": 0}, "on_each_pair's_order": {"agree": 6, "disagree": 0}, "mean_difference": 0.065, "mean_absolute_difference_as_percent_of_the_mean_size": 0.7, "mean_absolute_difference_in_changes_between_members_as_percent_of_their_mean_size": 17.5}, "r²SCAN-D4 against ωB97M-V": {"on_each_member's_sign": {"agree": 4, "disagree": 0}, "on_each_pair's_order": {"agree": 6, "disagree": 0}, "mean_difference": 0.452, "mean_absolute_difference_as_percent_of_the_mean_size": 3.1, "mean_absolute_difference_in_changes_between_members_as_percent_of_their_mean_size": 17.0}, "B2GP-PLYP-D3(BJ) against ωB97M-V": {"on_each_member's_sign": {"agree": 4, "disagree": 0}, "on_each_pair's_order": {"agree": 6, "disagree": 0}, "mean_difference": 0.41, "mean_absolute_difference_as_percent_of_the_mean_size": 2.8, "mean_absolute_difference_in_changes_between_members_as_percent_of_their_mean_size": 8.7}, "CCSD(T) against ωB97M-V": {"on_each_member's_sign": {"agree": 4, "disagree": 0}, "on_each_pair's_order": {"agree": 6, "disagree": 0}, "mean_difference": 0.435, "mean_absolute_difference_as_percent_of_the_mean_size": 3.0, "mean_absolute_difference_in_changes_between_members_as_percent_of_their_mean_size": 8.4}}}, {"quantity": "the threshold at 0 K of dissociative attachment, with the electron on what remains, in eV", "methods_and_checks": ["A threshold is the least energy that an electron has to bring for the parts at rest, with no barrier or resonance calculated, and a negative one means that the step gives out energy. Single points in PySCF, in a triple-zeta basis with diffuse functions (quadruple zeta for CCSD(T)), on ωB97X-D3(BJ) structures, with a shared spin–orbit shift and, unless the value is vertical, zero-point energy. A member may never have been made. Each ion has the lowest form that any start reached. Other isomers weren't searched for, and may lie lower. Thresholds of attachment aren't checked against measurements."], "members": [{"member": "e⁻ + NbO → Nb⁻ + O", "note": "One determinant may give only part of the spin–orbit lowering of the free Nb⁻, so thresholds that produce it may be too high.", "ωB97M-V": 6.67, "PBE0-D3(BJ)": 6.84, "r²SCAN-D4": 7.06, "B2GP-PLYP-D3(BJ)": 7.12, "CCSD(T)": 6.9}, {"member": "e⁻ + Nb(O)H → NbH⁻ + O", "note": "The methods disagree on the spin of NbH⁻: the sextet is lower in PBE0-D3(BJ) and r²SCAN-D4, by up to 0.25 eV. The relaxed NbH⁻ is taken as the quartet in every method. In the reference determinant of B2GP-PLYP-D3(BJ), NbH⁻ is a mixture of spins (⟨S²⟩ is 4.09, against 3.75 for a pure quartet), which makes B2GP-PLYP-D3(BJ) less sure.", "ωB97M-V": 6.77, "PBE0-D3(BJ)": 6.83, "r²SCAN-D4": 7.07, "B2GP-PLYP-D3(BJ)": 7.18, "CCSD(T)": 6.92}, {"member": "e⁻ + Nb(O)H2 → NbH2⁻ + O", "note": "CCSD(T) is unsure, since its triples move it by 0.62 eV for this value.", "ωB97M-V": 6.71, "PBE0-D3(BJ)": 6.49, "r²SCAN-D4": 6.72, "B2GP-PLYP-D3(BJ)": 7.13, "CCSD(T)": 6.96}, {"member": "e⁻ + Nb(O)H3 → NbH3⁻ + O", "note": "ωB97M-V is 0.35 eV from CCSD(T) for this value, so the main value is unsure. CCSD(T) is unsure, since its triples move it by 0.66 eV for this value.", "ωB97M-V": 6.44, "PBE0-D3(BJ)": 6.32, "r²SCAN-D4": 6.59, "B2GP-PLYP-D3(BJ)": 6.92, "CCSD(T)": 6.8}], "agreement": {"margin": 0.05, "all methods": {"on_each_member's_sign": {"agree": 4, "disagree": 0}, "on_each_pair's_order": {"agree": 3, "disagree": 1, "too_close_to_tell": 2}}, "PBE0-D3(BJ) against ωB97M-V": {"on_each_member's_sign": {"agree": 4, "disagree": 0}, "on_each_pair's_order": {"agree": 4, "disagree": 0, "too_close_to_tell": 2}, "mean_difference": -0.0275, "mean_absolute_difference_as_percent_of_the_mean_size": 2.1, "mean_absolute_difference_in_changes_between_members_as_percent_of_their_mean_size": 131.1}, "r²SCAN-D4 against ωB97M-V": {"on_each_member's_sign": {"agree": 4, "disagree": 0}, "on_each_pair's_order": {"agree": 4, "disagree": 0, "too_close_to_tell": 2}, "mean_difference": 0.212, "mean_absolute_difference_as_percent_of_the_mean_size": 3.2, "mean_absolute_difference_in_changes_between_members_as_percent_of_their_mean_size": 125.2}, "B2GP-PLYP-D3(BJ) against ωB97M-V": {"on_each_member's_sign": {"agree": 4, "disagree": 0}, "on_each_pair's_order": {"agree": 4, "disagree": 0, "too_close_to_tell": 2}, "mean_difference": 0.44, "mean_absolute_difference_as_percent_of_the_mean_size": 6.6, "mean_absolute_difference_in_changes_between_members_as_percent_of_their_mean_size": 23.3}, "CCSD(T) against ωB97M-V": {"on_each_member's_sign": {"agree": 4, "disagree": 0}, "on_each_pair's_order": {"agree": 3, "disagree": 0, "too_close_to_tell": 3}, "mean_difference": 0.248, "mean_absolute_difference_as_percent_of_the_mean_size": 3.7, "mean_absolute_difference_in_changes_between_members_as_percent_of_their_mean_size": 63.1}}}]}